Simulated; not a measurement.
{"formula": "AlSb", "crystal": "AlSb", "space_group": "F-43m", "property": "how much a point defect lowers the lattice thermal conductivity", "of": {"defect": "Co on Al's site", "site": "4a (0, 0, 0)", "charge": -1, "unpaired_electrons": 3, "guest's_distance_from_that_site_in_r²SCAN_Å": 0.01, "masses_amu": {"Co": 58.9, "Al": 27.0}, "1e20_per_cm3_as_percent_of_the_atoms": 0.3}, "series": ["Defects on Al's site in AlSb, at a charge of −1, as scatterers of heat", "Co on Al's site in AlSb, at each charge, as a scatterer of heat", "Co on Al's site in different crystals, at a charge of −1, as a scatterer of heat"], "method": {"programs": "VASP 6.6.1 for the forces, phono3py 4.13 for three-phonon scattering and the Boltzmann equation, FourPhonon 1.3 for four-phonon scattering, and our own scripts for the sum over the three lowest branches, isotope scattering (by Tamura's formula), relaxations, force constants and T-matrix", "steps": ["The defect's spin and starting structure were taken from a separate search of ours in VASP, among several structures. By that search's energies in r²SCAN+rVV10, set against HSE06's band edges, this is its stable charge for Fermi levels from 0.22 to 1.66 eV above the valence-band top, in a gap of 1.76 eV.", "It was relaxed in r²SCAN in supercells of 64 and 216 sites, and from r²SCAN's structure in HSE06 and in PBEsol in 64, each at that method's own lattice constants, in a uniform background charge, with its spin held. Since one k-point can distort a defect in the small supercell, r²SCAN relaxed it there with 4 symmetric ones, and the force that one alone then leaves was taken out of the other two methods' relaxations. Its distances and stretching constants are given for the large supercell in r²SCAN, and for the small one in the other two. ", "In each of those, force constants were calculated for the guest and its first neighbours, and for any far-moved or spin-bearing atoms and their neighbours, by moves of ±0.02 Å, with symmetry used for equivalent atoms. In r²SCAN's small supercell that was done for the nearest 17 atoms, out to about the second neighbours, and every method takes the outer ones' part from there. HSE06 and PBEsol take the change from the small supercell to the large one from r²SCAN. Further out, to about 12 Å, the change in the force constants comes from the defect's strain and the pure crystal's third-order constants.", "Each phonon's rate of scattering is the T-matrix's, which holds to all orders for one defect in an endless crystal (after Mingo and others, 2010). It's averaged over the defect's orientations, multiplied by the concentration, and added to the phonon's other rates. A rate that is given for a frequency is a weighted mean over the phonons within about 12% of it, each scaled to it as the fourth power (or within about 20% and as the square, for the pure crystal's). So near a sharp resonance it can be far from the rate at that very frequency. Mass and bonds interfere, so their separate parts don't add up to the whole. A resonance here is a frequency at which one scattering channel's phase shift rises through an odd multiple of π/2, where that channel scatters as strongly as it can. It may be sharp or very broad, and is counted only if the shift goes on by at least 0.1π before it falls back. The shifts are found with the crystal's spectrum smoothed over about 0.2% of its highest frequency, so a resonance that needs a sharper feature of that spectrum, such as a flat band's edge, isn't counted. In 200 tests on coarser grids of frequencies and wavevectors, 96% gave the same result within 3%. In the others the lowest resonance moved by up to 60%, or was found on only one grid.", "The pure crystal was relaxed in each method, at 0 K and with no thermal expansion. HSE06's was relaxed in r²SCAN with the hybrid's change in the forces and stress added, as found in a supercell of 64 atoms.", "Its harmonic force constants come from moving each atom by ±0.02 Å, in r²SCAN in a supercell of 216 atoms. HSE06's and PBEsol's are those, plus the method's own difference from r²SCAN in 64 atoms. Each supercell has one k-point, away from Γ, and a cutoff of 420 eV. The dipoles' long-range part has VASP's Born charges in PBEsol, and the electronic permittivity in r²SCAN from our DFT code. It's multiplied by 1.05 in HSE06 and 0.91 in PBEsol, as fitted to their distant force constants.", "Its third- and fourth-order constants were fitted to the forces in small, randomly shaken supercells, in r²SCAN and in PBEsol. HSE06 has no fit of its own. It takes r²SCAN's, with the third order multiplied by 1.04, the ratio of the two methods' cubic forces in one shaken supercell.", "The conductivity is the lattice's alone, with three-phonon, four-phonon and natural isotope scattering, and is a mean over directions unless one is named. Relaxation times were summed over a mesh of 29,791 wavevectors, except in the three lowest branches, which our own script summed over 6,000 distinct ones that crowd towards Γ. There the three- and four-phonon rates are interpolated, with the three-phonon ones near Γ calculated on meshes two and four times as fine. For longer waves than were calculated, both are taken to fall as the square of the frequency. What the full solution of the Boltzmann equation adds to the relaxation times' result was taken from a mesh of 9,261 wavevectors, and the tunnelling between branches was added."], "known_error": "This method missed our pass mark against measurements at 300 K. For 11 impurities that give few free carriers, r²SCAN's added thermal resistivity is typically off by a factor of 1.6, either way, where the mark was 1.5. The worst three are off by 2.5 to 3, and the conductivity itself typically by 22%. Of 21 pairs of their samples that differ clearly, 15 are in the right order. A twelfth impurity gave no result. It's much worse for dopants that give free carriers. For five in Si, 3C-SiC and GaN, the measured added resistivity is typically four times r²SCAN's, and can be far more, probably because the carriers' own scattering is left out. So these values aren't those of a crystal with that many free carriers. The change in the force constants is cut off beyond the nearest atoms, in every method alike. Against r²SCAN's own forces for a frozen sound wave, on ten dopants, that put the bonds' part of the scattering off by about 10% in the middle of the acoustic band, and by a typical factor of 1.5 (2.7 at worst) at the lowest frequencies tested, either way. Against published calculations of 12 defects, r²SCAN's added resistivity is within 40% for nine. For three shallow dopants it's about two to four times smaller than theirs, which we haven't explained."}, "results": {"r²SCAN": {"mean_conductivity_at_300_K_without_free_carriers_W_per_m_K": {"pure": 62.6, "1e17 per cm³": 62.6, "1e18 per cm³": 62.3, "1e19 per cm³": 59.6, "1e20 per cm³": 44.2, "1e21 per cm³": 18.7}, "defects_per_cm3_that_lower_it_by": {"a tenth": 2.3e+19, "half": 3e+20}, "with_1e20_defects_per_cm3": {"fall_at_300_K_percent": 29, "added_thermal_resistivity_at_300_K_m_K_per_kW": 6.7, "conductivity_at_300_K_with_part_of_the_scattering_W_per_m_K": {"the change of mass alone": 53.0, "the change of the bonds alone": 49.3}, "other_conductivities_W_per_m_K": {"at 200 K": {"pure": 104, "with_defects": 63.5}, "at 400 K": {"pure": 42.9, "with_defects": 33.3}, "at 600 K": {"pure": 25.1, "with_defects": 21.5}, "with boundaries that limit free paths to 20 nm, at 300 K": {"pure": 6.33, "with_defects": 5.55}, "with boundaries that limit free paths to 100 nm, at 300 K": {"pure": 17.9, "with_defects": 14.1}, "with boundaries that limit free paths to 1000 nm, at 300 K": {"pure": 42.6, "with_defects": 29.9}}, "below_which_half_of_the_heat_is_carried_by_relaxation_times_at_300_K": {"frequency_THz": {"pure": 1.9}, "free_path_nm": {"pure": 350}}, "mean_scattering_rates_of_phonons_at_300_K_per_ns": {"0.5 THz": {"by_the_defects": 0.023, "by_their_mass_alone": 0.0048, "by_their_bonds_alone": 0.018, "in_the_pure_crystal": 1.5}, "1 THz": {"by_the_defects": 0.47, "by_their_mass_alone": 0.11, "by_their_bonds_alone": 0.35, "in_the_pure_crystal": 2.8}, "1.5 THz": {"by_the_defects": 4.7, "by_their_mass_alone": 1.4, "by_their_bonds_alone": 3.3, "in_the_pure_crystal": 8.6}, "2 THz": {"by_the_defects": 11, "by_their_mass_alone": 6.1, "by_their_bonds_alone": 8.2, "in_the_pure_crystal": 19}, "3 THz": {"by_the_defects": 16, "by_their_mass_alone": 4.0, "by_their_bonds_alone": 9.2, "in_the_pure_crystal": 14}}}, "lowest_resonance": "none up to 3.7 THz, below which over 90% of the pure crystal's heat is carried", "the_guest's_neighbours": [{"to": "4 Sb", "distance_Å": 2.59, "stretching_constant_eV_per_Å2": 4.6}], "Al's_neighbours_in_the_pure_crystal": [{"to": "4 Sb", "distance_Å": 2.68, "stretching_constant_eV_per_Å2": 5.0}], "principal_stiffnesses_against_moving_that_atom_alone_eV_per_Å2": {"Co": [7.7, 7.7, 7.7], "Al in the pure crystal": [8.2, 8.2, 8.2]}}, "PBEsol": {"mean_conductivity_at_300_K_without_free_carriers_W_per_m_K": {"pure": 40.7, "1e17 per cm³": 40.7, "1e18 per cm³": 40.6, "1e19 per cm³": 39.6, "1e20 per cm³": 32.8, "1e21 per cm³": 16.6}, "defects_per_cm3_that_lower_it_by": {"a tenth": 4.3e+19, "half": 5.9e+20}, "with_1e20_defects_per_cm3": {"fall_at_300_K_percent": 19, "added_thermal_resistivity_at_300_K_m_K_per_kW": 5.9, "conductivity_at_300_K_with_part_of_the_scattering_W_per_m_K": {"the change of mass alone": 36.9, "the change of the bonds alone": 34.4}, "other_conductivities_W_per_m_K": {"at 200 K": {"pure": 68.7, "with_defects": 49.8}, "at 400 K": {"pure": 28.0, "with_defects": 24.0}, "at 600 K": {"pure": 16.6, "with_defects": 15.1}, "with boundaries that limit free paths to 20 nm, at 300 K": {"pure": 5.02, "with_defects": 4.48}, "with boundaries that limit free paths to 100 nm, at 300 K": {"pure": 12.2, "with_defects": 10.2}, "with boundaries that limit free paths to 1000 nm, at 300 K": {"pure": 25.9, "with_defects": 20.7}}, "below_which_half_of_the_heat_is_carried_by_relaxation_times_at_300_K": {"frequency_THz": {"pure": 1.3}, "free_path_nm": {"pure": 400}}, "mean_scattering_rates_of_phonons_at_300_K_per_ns": {"0.5 THz": {"by_the_defects": 0.032, "by_their_mass_alone": 0.006, "by_their_bonds_alone": 0.026, "in_the_pure_crystal": 1.7}, "1 THz": {"by_the_defects": 0.73, "by_their_mass_alone": 0.15, "by_their_bonds_alone": 0.6, "in_the_pure_crystal": 3.1}, "1.5 THz": {"by_the_defects": 6.8, "by_their_mass_alone": 2.8, "by_their_bonds_alone": 6.3, "in_the_pure_crystal": 17}, "2 THz": {"by_the_defects": 16, "by_their_mass_alone": 5.4, "by_their_bonds_alone": 19, "in_the_pure_crystal": 35}, "3 THz": {"by_the_defects": 7.4, "by_their_mass_alone": 1.4, "by_their_bonds_alone": 5.9, "in_the_pure_crystal": 35}}}, "lowest_resonance": "none up to 3.3 THz, below which over 90% of the pure crystal's heat is carried", "the_guest's_neighbours": [{"to": "4 Sb", "distance_Å": 2.51, "stretching_constant_eV_per_Å2": 5.3}], "Al's_neighbours_in_the_pure_crystal": [{"to": "4 Sb", "distance_Å": 2.67, "stretching_constant_eV_per_Å2": 5.0}], "principal_stiffnesses_against_moving_that_atom_alone_eV_per_Å2": {"Co": [8.8, 8.8, 8.9], "Al in the pure crystal": [7.9, 7.9, 7.9]}}}, "structure": {"host": {"cell_in_Å": {"r²SCAN": {"a": 6.184}, "PBEsol": {"a": 6.169}}, "sites_in_r²SCAN": [["Al", "4a", 0.0, 0.0, 0.0], ["Sb", "4c", 0.25, 0.25, 0.25]], "starting_structure": "a measured one from the Crystallography Open Database"}, "the_guest's_place_in_r²SCAN_as_fractions_of_the_cell": [0.0, 0.001, 0.999], "nearby_atoms_in_r²SCAN_in_Å_from_the_guest_with_x_along_a_and_y_in_the_plane_of_a_and_b": [["Co", 0.0, 0.0, 0.0], ["Sb", 1.49, 1.49, 1.5], ["Sb", 1.49, -1.5, -1.49], ["Sb", -1.49, -1.49, 1.5], ["Sb", -1.5, 1.49, -1.49], ["Al", -3.07, -3.06, 0.03], ["Al", -0.03, 3.07, -3.06], ["Al", 3.06, 0.02, 3.06], ["Al", 0.02, -3.06, -3.06], ["Al", 3.06, -0.02, -3.06], ["Al", 0.02, 3.06, 3.07], ["Al", 3.06, 3.07, 0.04], ["Al", -3.07, 0.03, -3.07], ["Al", -0.03, -3.07, 3.07], ["Al", 3.06, -3.07, -0.03], ["Al", -3.07, 3.06, -0.03], ["Al", -3.07, -0.04, 3.07]]}, "notes": {"on all the methods": ["These values are for this defect alone, spread at random, with no clusters or precipitates. The higher concentrations may be far more than the crystal can dissolve.", "A charged defect comes with free carriers or with other defects that balance its charge, and their own scattering is left out, as is any heat that carriers conduct. For a shallow dopant, the free carriers can scatter more than the dopant does.", "The charge's pull on the ions is included only within the supercell. In 16 tests in r²SCAN, carrying it on to 11 Å by Coulomb's law typically raised the added resistivity by about 10% (from −4 to +21%), so it's probably a little low here, unless other charges screen that pull. The rates at the lowest frequencies typically rose by half, and at most nearly threefold, while some others fell. In 56 more tests it moved the lowest resonance by over 10% in about a tenth, and at most by a factor of two.", "Scattering by the defect's spin, or by its hopping between equivalent distortions, is left out.", "In r²SCAN the defect has less symmetry in the small supercell than in the large one. So where HSE06 and PBEsol split neighbours or stiffnesses that are alike in r²SCAN, that's probably their small supercell's doing.", "Spin–orbit coupling is left out.", "In r²SCAN, the added resistivity at 1e20 per cm³ changes by 0.62% without the finest mesh of wavevectors, by relaxation times, and by 8.9% if the second neighbours' own force constants come from the strain alone.", "The pure crystal's own force constants and scattering rates were calculated once beforehand, in 218 core-hours, which the runs below leave out.", "VASP prints its BRMIX warning once in a charged cell's first, rough run, since that starts from neutral atoms' density. That one is harmless."]}, "run_times": ["r²SCAN relaxation in VASP, 8 runs (64 to 216 atoms): 846 to 5,458 s each on 32 vCPUs (AMD EPYC, Intel Xeon).", "r²SCAN relaxation in VASP (64 atoms): 164 s on 16 vCPUs (Intel Xeon).", "r²SCAN force constants in VASP, 3 runs (64 atoms): 1,475 to 3,460 s each on 16 vCPUs (AMD EPYC, Intel Xeon).", "the change in the force constants, and the supercell's stability, 4 runs: 2 to 3 s each on 4 vCPUs (AMD EPYC, Intel Xeon).", "r²SCAN force constants in VASP, 2 runs (216 atoms): 5,723 to 6,041 s each on 32 vCPUs (Intel Xeon).", "the T-matrix, and the Boltzmann equation in phono3py, 3 runs: 261 to 456 s each on 16 vCPUs (AMD EPYC, Intel Xeon).", "the scattering's phase shifts, for any resonances, 3 runs: 64 to 98 s each on 16 vCPUs (AMD EPYC, Intel Xeon).", "HSE06 relaxation in VASP, 2 runs (64 atoms): 407 to 1,520 s each on 32 vCPUs (AMD EPYC).", "HSE06 single point, with the orbitals' phases, in VASP (64 atoms): 366 s on 32 vCPUs (Intel Xeon).", "HSE06 force constants in VASP (64 atoms): 3,527 s on 32 vCPUs (Intel Xeon).", "PBEsol relaxation in VASP (64 atoms): 512 s on 16 vCPUs (Intel Xeon).", "PBEsol force constants in VASP (64 atoms): 903 s on 16 vCPUs (AMD EPYC)."]}